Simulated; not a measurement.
{"formula": "RbCaCl3", "space_group": "I4/mcm", "property": "relaxed structure and formation energy", "method": {"name": "r²SCAN+rVV10", "program": "dft"}, "notes": ["A learned potential took the relaxation's first steps, and DFT finished it. No distortion of lower symmetry was looked for, except any that an order of spins or orbitals brings, so the crystal may be unstable against one.", "The hull is built from a list of measured and predicted phases of these elements, in the same method. Most of those were relaxed by a learned potential and then loosely by DFT, which in a few left the potential's cell as it was.", "A label such as Cl1 counts that element's sites, in the structure's order.", "The formation energy is relative to bcc Rb, fcc Ca and Cl₂ molecules.", "The gap of a halide in r²SCAN+rVV10 is typically 25 to 35% too narrow, by our tests."], "structure": {"cell": {"a": 7.37, "c": 10.846}, "sites": [["Rb", "4b", 0, 0.5, 0.25], ["Ca", "4c", 0, 0, 0], ["Cl", "4a", 0, 0, 0.25], ["Cl", "8h", 0.1864, 0.6864, 0]], "relaxed_in": "r²SCAN+rVV10", "before_relaxation": {"source": "a guess, made by putting other elements into another crystal's structure, and relaxing or resizing it with learned potentials", "space_group": "I4/mcm", "cell": {"a": 7.472, "c": 10.82}, "sites": [["Rb", "4b", 0, 0.5, 0.25], ["Ca", "4c", 0, 0, 0], ["Cl", "4a", 0, 0, 0.25], ["Cl", "8h", 0.1894, 0.6894, 0]]}}, "values": {"formation_energy_eV_per_atom": -2.642, "energy_above_hull_meV_per_atom": 0, "cohesive_energy_eV_per_atom": 4.04, "band_gap_eV": 6.01, "gap_is_direct": true, "least_direct_gap_eV": 6.01, "density_g_per_cm3": 2.61, "volume_Å3_per_atom": 29.46, "magnetic_order": "none", "dimensions_of_bonding": 3, "is_polar": false, "nearest_neighbours_Å": {"Ca–Cl": 2.69, "Rb–Cl": 3.34}, "neighbours": {"Rb": "8 Cl (4 at 3.34 and 4 at 3.68 Å) [4 more Cl at 4.25 Å]", "Ca": "6 Cl (4 at 2.69 and 2 at 2.71 Å) [CaCl₆ octahedron]", "Cl1": "2 Ca at 2.71 Å (180° apart) and 4 Rb at 3.68 Å", "Cl2": "2 Ca at 2.69 Å (151° apart) and 2 Rb at 3.34 Å"}, "lowest_mixture_of_other_formulas": [{"formula": "Rb4Ca3Cl10", "space_group": "I4/mmm", "share_of_atoms": 0.68, "formation_energy_eV_per_atom": -2.584, "structure_is_from": "Alexandria"}, {"formula": "RbCa2Cl5", "space_group": "Immm", "share_of_atoms": 0.32, "formation_energy_eV_per_atom": -2.686, "structure_is_from": "Alexandria"}], "energy_above_that_mixture_meV_per_atom": -25}, "notes_on_the_results": {"notes": ["Through its 6 Cl, Ca shares corners with 6 Ca (Ca–Cl–Ca 151 to 180°). That count leaves out Rb.", "Another structure of this formula, one from Alexandria in space group Pnma, lies 4 meV per atom below the crystal, which counts as a tie, and has nearly the same volume.", "The relaxed crystal is itself among the listed phases, one built by analogy with a form of CsCaCl₃.", "No moments survive from a start with parallel spins.", "The band gap is direct, at Γ. The valence bands are as high at the zone-boundary point k = (0.5, 0.5, 0), to within 0.01 eV. Here k is in the reciprocal axes of the conventional cell."], "on_the_method": {"known_error": "On compounds with a large volume per atom in our tests, it missed measured formation enthalpies by 0.06 eV per atom and volumes by 1.7% on average. Its competing phases and elements may have used any of our builds. Put on one zero, their energies agreed within 0.13 meV per atom in nine of ten, but about one magnetic run in fifty ended in another state."}}, "run_times": {"relaxation_and_ground_state": ["The learned potential PET-MAD, first guess at the structure, which DFT may not use (10 atoms): 12 s on 4 vCPUs (AMD EPYC).", "r²SCAN+rVV10 single point, 2 runs (10 atoms): 6 s (3×3×3 k-mesh, spin-polarised) and 7 s (5×5×5 k-mesh) on 4 vCPUs (AMD EPYC).", "r²SCAN+rVV10 relaxation (10 atoms, 3×3×3 k-mesh, 5 steps): 9 s on 4 vCPUs (AMD EPYC).", "r²SCAN+rVV10 single point with band energies, 2 runs (10 atoms, 3×3×3 k-mesh): 9 s (bands at 17 k-points) and 12 s (bands at 42 k-points) on 4 vCPUs (AMD EPYC).", "Together these used 3.7 vCPU-minutes."]}}